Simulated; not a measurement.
{"material": "amorphous Sn₇Se₉₃", "nominal_atomic_percent": {"Se": 93.0, "Sn": 7.0}, "how_its_cells_were_made": "A learned potential (a NEP) cooled 6 melts of about 100 atoms (starting temperature 1200 K) at 0.7 K/ps, under 0.3 GPa, and another, PET-MAD, annealed them. VASP, in r²SCAN+rVV10 without spin, then relaxed each glass's atoms and volume at 0 K. The melts were cooled under a load, which was chosen to bring six trial glasses near their measured densities. So fast a quench leaves more disorder than a real glass has, and the composition may really crystallise or unmix.", "cell": "Number 1 of 6. One cell's values scatter about the glass's.", "atoms_in_the_cell": {"Se": 93, "Sn": 7}, "structure": {"method": "A learned potential's quench, last relaxed in r²SCAN+rVV10 by our DFT code.", "cubic_cell_side_angstrom": 14.657, "positions_angstrom": {"Se": [[10.64, 3.2, 6.86], [7.31, 4.08, 8.06], [10.98, 3.07, 9.15], [11.72, 3.53, 1.77], [4.3, 10.06, 4.23], [0.6, 9.45, 3.35], [9.36, 2.2, 12.8], [7.49, 5.57, 4.73], [9.85, 0.9, 3.23], [4.13, 14.27, 4.49], [8.96, 1.29, 0.31], [0.7, 3.6, 12.62], [2.11, 2.19, 8.6], [13.46, 2.2, 2.56], [8.26, 9.14, 3.64], [3.06, 12.05, 6.99], [1.7, 2.58, 5.34], [9.19, 0.2, 5.42], [5.33, 11.41, 6.97], [12.45, 8.38, 6.64], [5.89, 7.54, 7.56], [6.83, 3.3, 4.74], [11.71, 11.99, 5.72], [4.99, 4.23, 8.1], [3.16, 12.31, 11.94], [7.02, 14.15, 8.99], [5.01, 10.92, 12.46], [5.71, 6.98, 5.24], [0.3, 6.31, 4.18], [2.0, 1.13, 10.69], [8.96, 6.89, 12.21], [12.6, 13.72, 7.06], [0.95, 1.07, 14.12], [1.95, 8.92, 1.48], [7.92, 3.74, 10.32], [7.85, 13.07, 4.68], [13.14, 0.56, 5.33], [14.07, 9.06, 10.4], [12.93, 14.13, 12.17], [0.35, 6.9, 10.5], [9.1, 11.38, 8.84], [0.16, 13.76, 0.46], [13.39, 5.34, 9.79], [5.08, 0.91, 13.85], [5.15, 7.19, 1.61], [11.71, 14.45, 10.23], [7.15, 5.56, 11.55], [7.0, 10.92, 0.55], [2.48, 4.58, 11.33], [8.53, 5.49, 1.07], [3.72, 5.78, 12.93], [10.73, 12.26, 2.04], [6.18, 13.99, 3.34], [8.48, 8.95, 11.09], [4.3, 1.95, 7.76], [11.41, 10.98, 9.26], [0.82, 13.97, 9.6], [11.56, 2.92, 12.52], [1.12, 8.76, 7.25], [14.05, 4.37, 7.68], [2.6, 6.34, 4.9], [0.79, 0.46, 4.82], [0.64, 9.83, 14.42], [14.08, 5.01, 13.99], [2.96, 7.97, 12.62], [9.75, 12.11, 13.04], [12.79, 8.96, 12.42], [5.58, 3.07, 2.79], [11.84, 6.78, 3.18], [2.12, 10.48, 8.47], [2.38, 6.73, 7.21], [2.21, 4.08, 1.43], [9.99, 3.29, 3.38], [10.85, 7.91, 5.0], [12.43, 8.44, 1.61], [11.56, 12.64, 14.46], [0.61, 11.81, 3.29], [4.59, 9.0, 11.22], [8.2, 7.81, 7.67], [13.41, 10.36, 5.79], [6.02, 11.98, 9.11], [2.54, 1.79, 1.13], [12.3, 4.87, 6.27], [10.54, 8.46, 0.19], [5.63, 3.2, 13.61], [12.86, 1.62, 9.26], [6.64, 14.56, 12.44], [12.02, 5.27, 12.87], [8.66, 10.0, 6.97], [4.01, 12.48, 0.94], [5.6, 0.65, 10.39], [6.92, 6.88, 0.05], [14.63, 12.66, 11.29]], "Sn": [[6.02, 9.46, 2.43], [10.7, 10.16, 11.57], [7.33, 3.22, 0.89], [1.92, 12.08, 14.21], [0.58, 3.87, 3.42], [9.25, 10.25, 1.55], [3.17, 12.17, 3.32]]}}, "density": {"method": "The volume that VASP's r²SCAN+rVV10 gave after the learned potential's quench.", "known_error": "It was about 4% under the measured density in 32 chalcogenide glasses and films.", "g_per_cm3": 4.31}, "thermal_conductivity": {"method": "Calculated by the harmonic theory of Allen and Feldman, in r²SCAN+rVV10 without spin, by our plane-wave PAW DFT code. That relaxed the cell's atoms again at its volume, to 0.003 eV/Å, and found its force constants by perturbation theory, at 300 eV and Γ. They were interpolated to 4×4×4 wavevectors, with the long-ranged forces of the Born charges. A mode's diffusivity sums its couplings to the others by the heat flux, and we gave that sum's delta function a Gaussian's standard deviation of 0.33 meV, which is four spacings of the lower half of the modes. The modes have Bose–Einstein statistics, and the structure is frozen at every temperature. Anharmonicity, the long free paths of sound waves, any electrons' heat and a film's interfaces are left out.", "known_error": "It usually reads low, and it failed its check on changes. For about 35 chalcogenide glasses and films at room temperature, it gave a median of about 0.75 of the measured value, and 0.6 to 1.15 for eight in ten. Most bulk selenides read about 0.7, as did Ge₂Sb₂Te₅, the best-measured film, while one laboratory's films and two Te-rich glasses mostly read high. It followed the changes among bulk Ge–Ga–Se glasses, but among like tellurides it did worse than assuming none. Other temperatures are unchecked, and many such glasses soften or crystallise below 600 K.", "at_300_k_w_per_m_k": 0.137, "along_x_y_and_z_at_300_k_w_per_m_k": [0.139, 0.14, 0.132], "by_temperature_w_per_m_k": {"100 K": 0.126, "150 K": 0.132, "200 K": 0.135, "250 K": 0.136, "300 K": 0.137, "400 K": 0.138, "500 K": 0.138, "600 K": 0.138}}, "dielectric_response": {"method": "Perturbation theory in r²SCAN+rVV10 by our DFT code, on one shifted k-point, with the ions' part from the harmonic modes at Γ. One soft mode can dominate that part in a cell.", "known_error": "These weren't checked against measurements, and defect levels in a quenched cell's gap can inflate them. In 99 chalcogenide cells the electronic constant was a median 6% above that of a method in VASP, and the static one 9%.", "electronic_dielectric_constant": 7.28, "static_dielectric_constant": 8.95, "mean_born_charges_e": {"Se": -0.21, "Sn": 2.85}}, "run_times": ["r²SCAN+rVV10 relaxation, perturbation theory with a field and Allen–Feldman sums in our DFT code (100 atoms): 1,296 s on 16 vCPUs (AMD EPYC)."]}